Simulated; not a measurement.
{"formula": "MgTeO4", "space_group": "Pbcn", "property": "effective masses", "method": {"name": "r²SCAN without spin–orbit coupling or phonons, as the bare bands' conductivity masses, averaged over each edge's carriers at 300 K", "program": "The DFT code and BoltzTraP2 26.3.1", "known_error": "We have no test on bands as narrow as its holes', whose masses depend strongly on the functional, and whose real carriers often hop as small polarons, while in our tests the electrons' masses of 12 semiconductors were 8% off HSE06's."}, "notes": ["A carrier's mass is the harmonic mean over directions.", "The distance to the next band is the least at one k-point, among the states within 0.1 eV of the edge.", "Coordinates of k are in the reciprocal axes of the conventional cell.", "The remaining notes are on the crystal's structure and ground state.", "The gap in r²SCAN is typically 20 to 30% too narrow, by our tests."], "structure": {"cell": {"a": 4.657, "b": 11.904, "c": 4.932}, "sites": [["Mg", "4c", 0, 0.174, 0.25], ["Te", "4c", 0, 0.4231, 0.25], ["O", "8d", 0.2277, 0.4515, 0.5764], ["O", "8d", 0.2301, 0.3153, 0.0922]], "relaxed_in": "r²SCAN", "starting_structure": "a guess, made by putting other elements into another crystal's structure, and relaxing or resizing it with learned potentials"}, "values": {"electron_mass_mₑ": 0.43, "electron_masses_by_direction_mₑ": {"along b": 0.4, "along c": 0.4, "along a": 0.53}, "electron_density_of_states_mass_mₑ": 0.42, "effective_density_of_conduction_states_at_300_K_per_cm3": 6.9e+18, "conduction_bottom_at": "Γ", "distance_to_the_next_conduction_band_eV": 0.9, "hole_mass_mₑ": 5.4, "hole_masses_by_direction_mₑ": {"along c": 4.1, "along a": 4.3, "along b": 14}, "hole_density_of_states_mass_mₑ": 7.5, "effective_density_of_valence_states_at_300_K_per_cm3": 5.2e+20, "valence_top_at": "near k = (0.43, 0, 0)", "distance_to_the_next_valence_band_eV": 0.0}, "ground_state": {"method": "r²SCAN", "program": "dft", "energy_above_hull_meV_per_atom": 35, "magnetic_order": "none"}, "notes_on_the_results": {"notes": ["The remaining notes are on the crystal's structure and ground state.", "The crystal lies 35 meV per atom above another structure of this formula, one from the Materials Project in space group P2/c."]}, "run_times": {"this_property": ["r²SCAN single point with band energies, 6 runs (24 atoms, 32 k-points): from 7 s (bands at 51 k-points) to 39 s (bands at 217 k-points) on 16 vCPUs, summing to 1.9 min.", "r²SCAN single point with band energies (24 atoms, 32 k-points, bands at 1 k-point): 19 s on 4 vCPUs (Intel Xeon).", "BoltzTraP2, band interpolation and Boltzmann transport (24 atoms, 7 bands, 506 irreducible k-points): 15 s on 4 vCPUs (AMD EPYC).", "Together these used 32 vCPU-minutes."]}}